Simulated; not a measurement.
{"formula": "LaIrAl2", "space_group": "R-3m", "property": "Bader charges", "method": {"name": "r²SCAN, with Bader's analysis of the density", "program": "our DFT code", "known_error": "In our tests on over 100 crystals, our DFT code's and VASP's mean charges of an element differed by 0.01 e in the median, and by about 0.3 e at most, in perchlorates, where our DFT code's match a calculation with all the electrons."}, "notes": ["A Bader charge is not an oxidation state: in a salt it's usually smaller, and in an alloy it also counts how the atoms share the space.", "Our own script averages the atoms' charges, and gives any maximum of the density on a bond between two like atoms of a non-metal or metalloid to those atoms.", "Electrons between the atoms, as in an electride, count as an atom's unless the density has a maximum there.", "The values leave out spin–orbit coupling."], "structure": {"cell": {"a": 4.244, "c": 16.545}, "sites": [["La", "3a", 0, 0, 0], ["Ir", "3b", 0, 0, 0.5], ["Al", "6c", 0, 0, 0.2024]], "relaxed_in": "r²SCAN", "starting_structure": "a calculated one from the Alexandria database"}, "values": {"mean_charges_e": {"La": 1.43, "Ir": -4.15, "Al": 1.36}, "mean_basin_volumes_Å3": {"La": 24.6, "Ir": 39.2, "Al": 11.1}}, "ground_state": {"method": "r²SCAN", "program": "our DFT code", "energy_above_hull_meV_per_atom": 78, "magnetic_order": "none"}, "notes_on_the_results": {"notes": ["The remaining notes are on the crystal's structure and ground state.", "The crystal lies 78 meV per atom above another structure of this formula, one built by analogy with a form of LaIrIn₂, in space group Cmcm."]}, "run_times": {"this_property": ["Our DFT code, r²SCAN single point with Bader charges (4 atoms, 2,560 k-points): 35 s on 4 vCPUs (Intel Xeon)."]}}